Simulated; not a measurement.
{"formula": "TaB2", "space_group": "P6/mmm", "property": "the elastic constants, and the bulk, shear and Young's moduli", "method": {"name": "small strains, starting from the crystal as relaxed in PBE+D3", "program": "our DFT code", "run_in": "PBE+D3", "as_run": ["Our DFT code strained the relaxed crystal, in PBE+D3."], "in_general": "The cell is strained slightly along each independent direction, its atoms are relaxed, and the elastic constants are read from the stresses, in the ground state's own method and magnetic order. The moduli are Hill's means for a dense polycrystal at 0 K. They say how a perfect crystal gives at first, and nothing of when it yields or breaks. Our DFT code, VASP or ABINIT gives the forces and stresses, and our own scripts fit the constants to them. Outside our DFT code they also relax the atoms, and they correct VASP's stress for its cutoff."}, "notes": ["Our DFT code strained the relaxed crystal, in PBE+D3."], "structure": {"cell": {"a": 3.076, "c": 3.291}, "sites": [["Ta", "1a", 0, 0, 0], ["B", "2d", "1/3", "2/3", 0.5]], "relaxed_in": "PBE+D3", "starting_structure": "a measured one from the Crystallography Open Database"}, "values": {"bulk_modulus_in_GPa": 320, "shear_modulus_in_GPa": 213, "Young's_modulus_in_GPa": 523}, "notes_on_the_results": {"notes": ["Elastic constants in GPa (atoms relaxed under strains of about 2%, x along a and y in the plane of a and b): C₁₁ = 632, C₁₂ = 143, C₁₃ = 218, C₃₃ = 468, C₄₄ = 231.", "A polycrystal, by Hill's mean: bulk modulus 320 GPa, shear modulus 213 GPa, Young's modulus 523 GPa, Poisson's ratio 0.23."]}, "run_times": {"this_calculation": ["Our DFT code, PBE+D3 relaxation in a fixed cell for the elastic constants, 2 runs (3 atoms, 12,672 k-points, 1 step): 2 to 3 s each on 4 vCPUs (AMD EPYC).", "Our DFT code, PBE+D3 relaxation in a fixed cell for the elastic constants, 2 runs (3 atoms, 12,672 k-points, 3 steps): 8 s each on 16 vCPUs (AMD EPYC).", "Together these used 4.6 vCPU-minutes."]}}